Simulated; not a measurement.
{"formula": "C15H12Br2N2", "space_group": "P-1", "property": "effective masses", "method": {"name": "r²SCAN+rVV10 without spin–orbit coupling or phonons, as the bare bands' conductivity masses, averaged over each edge's carriers at 300 K", "program": "The DFT code and BoltzTraP2 26.3.1"}, "notes": ["A carrier's mass is the harmonic mean over directions.", "The distance to the next band is the least at one k-point, among the states within 0.1 eV of the edge.", "A density-of-states mass gives the effective density of states at 300 K, and can lie under the conductivity mass where a band isn't parabolic.", "Coordinates of k are in the reciprocal axes of the conventional cell.", "The remaining notes are on the crystal's structure and ground state.", "In a crystal of molecules, the gap in r²SCAN+rVV10 was typically 35 to 45% narrower than by G₀W₀ in our tests."], "caution": "Some of these results are doubtful; see the notes after them.", "structure": {"cell": {"a": 6.27, "b": 10.218, "c": 10.762, "alpha": 83.15, "beta": 77, "gamma": 81.69}, "sites": [["C", "2i", 0.0161, 0.2392, 0.365], ["C", "2i", 0.0714, 0.466, 0.3233], ["C", "2i", 0.1668, 0.2332, 0.4576], ["C", "2i", 0.185, 0.1226, 0.5454], ["C", "2i", 0.2329, 0.2257, 0.0811], ["C", "2i", 0.2435, 0.3162, 0.1664], ["C", "2i", 0.2995, 0.334, 0.4514], ["C", "2i", 0.3386, 0.1101, 0.6216], ["C", "2i", 0.3763, 0.6674, 0.9376], ["C", "2i", 0.3908, 0.7588, 0.0197], ["C", "2i", 0.415, 0.1871, 0.9878], ["C", "2i", 0.4405, 0.3699, 0.1576], ["C", "2i", 0.4529, 0.3195, 0.5297], ["C", "2i", 0.4596, 0.4599, 0.2555], ["C", "2i", 0.4752, 0.2075, 0.6144], ["H", "2i", 0.045, 0.146, 0.3203], ["H", "2i", 0.0681, 0.5213, 0.5958], ["H", "2i", 0.0667, 0.5535, 0.2548], ["H", "2i", 0.0831, 0.0441, 0.5515], ["H", "2i", 0.0804, 0.1837, 0.0896], ["H", "2i", 0.1571, 0.749, 0.5852], ["H", "2i", 0.222, 0.6286, 0.943], ["H", "2i", 0.3829, 0.5685, 0.7151], ["H", "2i", 0.4065, 0.1151, 0.9235], ["H", "2i", 0.4041, 0.803, 0.326], ["H", "2i", 0.4439, 0.6028, 0.4742], ["H", "2i", 0.4573, 0.5633, 0.2143], ["N", "2i", 0.0535, 0.3484, 0.2635], ["N", "2i", 0.2773, 0.4526, 0.3684], ["Br", "2i", 0.1349, 0.8194, 0.1417], ["Br", "2i", 0.3663, 0.9548, 0.736]], "relaxed_in": "r²SCAN+rVV10", "starting_structure": "a measured one from the Crystallography Open Database"}, "values": {"electron_mass_mₑ": 2.9, "electron_masses_by_direction_mₑ": {"at 11° from [11−1]": 1.9, "at 17° from [011]": 2.9, "at 20° from the normal to the bc plane": 6.2}, "electron_density_of_states_mass_mₑ": 3.8, "effective_density_of_conduction_states_at_300_K_per_cm3": 1.9e+20, "conduction_bottom_at": "near k = (0.15, −0.06, 0.08)", "distance_to_the_next_conduction_band_eV": 0.19, "hole_mass_mₑ": 5.6, "hole_masses_by_direction_mₑ": {"at 14° from [10−1]": 3.2, "at 17° from [101]": 6.2, "at 7° from the normal to the ac plane": 17}, "hole_density_of_states_mass_mₑ": 4.7, "effective_density_of_valence_states_at_300_K_per_cm3": 2.5e+20, "valence_top_at": "zone-boundary point k = (0.5, 0.5, 0)", "distance_to_the_next_valence_band_eV": 0.03}, "ground_state": {"method": "r²SCAN+rVV10", "program": "dft", "energy_above_hull_meV_per_atom": 298, "magnetic_order": "none"}, "notes_on_the_results": {"on_the_method": {"known_error": "We have no test on crystals of molecules or on bands as narrow as its holes', whose masses depend strongly on the functional, and whose real carriers often hop as small polarons."}}, "run_times": {"this_property": ["r²SCAN+rVV10 single point with band energies, 6 runs (62 atoms, 18 k-points): from 7 s (bands at 1 k-point) to 76 s (bands at 281 k-points) on 16 vCPUs, summing to 4.0 min.", "BoltzTraP2, band interpolation and Boltzmann transport (62 atoms, 6 bands, 513 irreducible k-points): 5 s on 4 vCPUs (AMD EPYC).", "Together these used 65 vCPU-minutes."]}}